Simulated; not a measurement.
{"formula": "ScSbSe3", "space_group": "P2_1/m", "property": "point defect", "of": {"defect": "Mg on Sc's site"}, "method": {"name": "r²SCAN+rVV10 supercell at one k-point, searched from several starting structures in PBEsol, corrected for its size, and set against HSE06's band edges", "program": "VASP 6.6.1, with our DFT code for the band edges and the permittivity, and pydefect 0.10.1 for the correction", "known_error": "Twenty-four acceptors' levels were 0.26 eV from measured ones on average, and mostly too deep; formation energies were 0.5 eV off for Schottky and Frenkel pairs, nearly all in halides, and a like calculation of neutral oxygen vacancies was 0.8 eV off."}, "notes": ["Charges from +1 to −1 were calculated, in a supercell of 50 atoms whose images lie 10.5 Å apart. There, at one mean-value k-point, away from Γ, VASP relaxed eight defect structures with PBEsol, and then, with r²SCAN+rVV10, the best at each charge that the defect held. A relaxation stops, often at its first step in the second functional, once it is predicted to gain under 4 meV more in the first or 8 meV in the second, and that gain is counted. One that runs out of steps may have up to 50 meV left. The size correction (after Kumagai and Oba) uses a static permittivity of 8 to 26 by axis.", "Only the nearest neighbours are listed, so longer bonds may be left out.", "The remaining notes are on the crystal's structure and ground state.", "Without spin–orbit coupling, a narrow gap in r²SCAN+rVV10 of a compound of Sb, Te, Hg or Tl can be too wide as well as too narrow."], "values": {"host_band_gap_eV": 1.13, "stable_charges": [0, -1], "transition_levels": [{"charges": "0/-1", "above_valence_band_eV": 0.03, "below_conduction_band_eV": 1.1, "kind": "shallow acceptor"}], "formation_energy_with_fermi_level_at_valence_band_top_eV": {"0": 0.06, "-1": 0.09}, "formation_energy_with_fermi_level_in_mid_gap_eV": -0.47, "growth_for_these_energies": {"favours_the_defect": "most", "chemical_potentials_from_elements_at_0_K_eV": {"Mg": -2.88, "Sc": -4.84}, "in_equilibrium_with": ["the phases into which the crystal would decompose, in its place", "solid Sc₂Se₃ from the Materials Project", "solid MgSe from the Materials Project", "solid MgSe₂ from the Materials Project"]}}, "structure": {"cell": {"a": 7.007, "b": 3.888, "c": 9.657, "beta": 89.94}, "sites": [["Sc", "2e", 0.0688, 0.25, 0.326], ["Sb", "2e", 0.4195, 0.25, 0.7017], ["Se", "2e", 0.0876, 0.25, 0.8323], ["Se", "2e", 0.397, 0.25, 0.1587], ["Se", "2e", 0.7772, 0.25, 0.5095]], "relaxed_in": "r²SCAN+rVV10", "starting_structure": "a calculated one from the Alexandria database"}, "ground_state": {"method": "r²SCAN+rVV10", "program": "our DFT code", "energy_above_hull_meV_per_atom": 27, "magnetic_order": "none"}, "notes_on_the_results": {"notes": ["Aligned by the mean electrostatic potential, HSE06's valence-band top lies 0.10 eV below r²SCAN+rVV10's, and its conduction-band bottom 0.26 eV above r²SCAN+rVV10's, whose gap is 0.78 eV with the supercell's settings. These values leave out spin–orbit coupling, which narrows the ground state's gap by 0.04 eV. Unless it is said below, a deep level stays put while those edges move, so its depth changes by that edge's shift.", "The level (0/−1) is shallow: no deeper state of its hole was found by a search that began in PBEsol, and a hydrogen-like model with a calculated band mass of 0.59 free-electron masses binds it by roughly 0.028 eV.", "At a charge of −1, it has 6 Se at 2.70 to 2.82 Å, where Sc had 6 Se at 2.70 to 2.81 Å.", "These energies put the crystal 27 meV per atom above its competing phases of other formulas, which is within the functional's error, so it is taken as level with them, which narrows the chemical potentials' range or fixes them.", "With the Fermi level less than 1.04 eV below the conduction-band bottom its energy is below zero, so it would form until it had pushed the Fermi level back."]}, "run_times": {"this_property": ["Our DFT code, r²SCAN single point, 2 runs (10 atoms): 7 s (36 k-points) and 13 s (144 k-points) on 4 vCPUs (AMD EPYC).", "Our DFT code, r²SCAN single point with band energies (10 atoms, 96 k-points, bands at 139 k-points): 12 s on 16 vCPUs (AMD EPYC).", "Our DFT code, r²SCAN single point with band energies, 2 runs (10 atoms): 13 s (72 k-points, bands at 4 k-points) and 18 s (96 k-points, bands at 40 k-points) on 4 vCPUs (AMD EPYC).", "Our DFT code, HSE06 single point with band energies (10 atoms, 72 k-points, bands at 2 k-points): 2.9 min on 16 vCPUs (AMD EPYC).", "Our DFT code, r²SCAN DFPT Γ-point phonons, permittivity and Born charges with their ground state (10 atoms, 96 k-points, further k-points of its own for the field's response): 82 s on 16 vCPUs (AMD EPYC).", "pydefect, finite-size charge corrections, 7 runs: 2 to 3 s each on 4 vCPUs, summing to 17 s.", "Its runs, timed or not, include those on the perfect crystal, and any on an element, but not those behind its hull of competing phases."]}}